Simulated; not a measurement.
{"formula": "Nd2Zr2O7", "space_group": "Fd-3m", "property": "relaxed structure and ground state", "method": {"name": "revPBE+D3", "program": "our DFT code", "in_general": "The crystal is relaxed with density functional theory in our DFT code, a plane-wave PAW code, using revPBE+D3, with spin. That is revPBE, a GGA functional, with the D3(BJ) correction for dispersion forces. DFT starts from a learned potential's guess (PET-MAD or PET-OMat) where that lies near the starting structure, and from the starting structure too where the guess goes far. A few collinear magnetic orders are tried wherever a moment survives, and the relaxation keeps the starting symmetry unless such an order lowers it. All this is at 0 K, for perfectly ordered crystals, without zero-point energy, spin–orbit coupling or a Hubbard U.", "caveats": ["Holding 4f in the core can leave false steps in formation energy against La and Lu, which keep it in the valence. We haven't measured them in revPBE+D3. A frozen 4f shell overstates the lanthanides' contraction. In our r²SCAN tests against measured cells, insulators' volumes were typically 2% too large with Pr or Nd and 1 to 2% too small with Dy to Tm, against 0.5% too large with Y, La or Lu.", "Our PAW files hold the 4f electrons of Nd in the core, as those of a trivalent ion, so its 4f moments and levels are left out unless a method treats that shell by name."]}, "notes": ["Nd is calculated as trivalent, with its 4f electrons held in the core, so their moment and levels are left out. Its PAW file is pslibrary's, regenerated by Quantum ESPRESSO 7.5's atomic code with an added f projector that was set by agreement with VASP.", "Holding 4f in the core can leave false steps in formation energy against La and Lu, which keep it in the valence. We haven't measured them in revPBE+D3. A frozen 4f shell overstates the lanthanides' contraction. In our r²SCAN tests against measured cells, insulators' volumes were typically 2% too large with Pr or Nd and 1 to 2% too small with Dy to Tm, against 0.5% too large with Y, La or Lu."], "structure": {"origin_choice": 2, "cell": {"a": 10.707}, "sites": [["Nd", "16c", 0, 0, 0], ["Zr", "16d", 0.5, 0.5, 0.5], ["O", "8a", 0.125, 0.125, 0.125], ["O", "48f", 0.4154, 0.125, 0.125]], "relaxed_in": "revPBE+D3", "starting_structure": "a measured one from the Crystallography Open Database", "before_relaxation": {"space_group": "Fd-3m", "origin_choice": 2, "cell": {"a": 10.684}, "sites": [["Nd", "16c", 0, 0, 0], ["Zr", "16d", 0.5, 0.5, 0.5], ["O", "8a", 0.125, 0.125, 0.125], ["O", "48f", 0.4154, 0.125, 0.125]]}}, "values": {"volume_Å3_per_atom": 13.95, "density_g_per_cm3": 6.31, "formation_energy_eV_per_atom": -3.4, "band_gap_eV": 3.63, "least_direct_gap_eV": 3.64, "magnetic_order_without_4f_moments": "none"}, "measured": ["Measured at an unlisted temperature: a = 10.684 Å (Physica Status Solidi, Sectio B: Basic Research 101, 765, 1980; COD 1530978). The relaxed volume is 0.7% larger. In the measured cell, the relaxed fractional coordinates put every atom within 0.01 Å of its measured place."], "notes_on_the_results": {"notes": ["Relaxed Nd₂Zr₂O₇: space group Fd-3m, 22 atoms in the primitive cell, 13.95 Å³ per atom, 6.31 g/cm³", "Neighbours: Nd has 8 O (2 at 2.32 and 6 at 2.59 Å). Zr has 6 O at 2.10 Å [ZrO₆ octahedron, angles 82 to 98°]. O1 has 4 Nd at 2.32 Å. O2 has 2 Zr at 2.10 Å (129° apart) and 2 Nd at 2.59 Å. The shortest Nd–Nd distance is 3.79 Å, Nd–Zr 3.79 Å and Zr–Zr 3.79 Å.", "Formation energy: −3.400 eV per atom, from double hcp Nd (space group P6_3/mmc), hcp Zr (space group P6_3/mmc) and O₂ molecules.", "Magnetism: no moments survive from a start with parallel spins. Nd's 4f moment is left out, since its 4f electrons are held in the core.", "Band gap (revPBE+D3): 3.63 eV, indirect, from X to Γ. The least direct gap is 3.64 eV, at Γ."]}, "run_times": {"this_calculation": ["The learned potential PET-OMat, first guess at the structure, which DFT may not use (22 atoms): 9 s on 4 vCPUs (AMD EPYC).", "Our DFT code, revPBE+D3 single point, 2 runs (22 atoms): 8 s (3×3×3 k-mesh, spin-polarised) and 10 s (5×5×5 k-mesh) on 4 vCPUs (AMD EPYC).", "Our DFT code, revPBE+D3 relaxation (22 atoms, 3×3×3 k-mesh, 5 steps): 43 s on 4 vCPUs (AMD EPYC).", "Our DFT code, revPBE+D3 single point with band energies, 2 runs (22 atoms, 3×3×3 k-mesh): 6 s (bands at 5 k-points) and 10 s (bands at 20 k-points) on 4 vCPUs (AMD EPYC).", "s-dftd3, D3 dispersion energies at several volumes (22 atoms): 1 s on 4 vCPUs (AMD EPYC).", "Together these used 5.8 vCPU-minutes."]}}